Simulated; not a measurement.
{"formula": "Ti4Rh5Al", "space_group": "P4/mmm", "property": "relaxed structure and formation energy", "method": {"name": "r²SCAN", "program": "dft", "known_error": "On alloys and other crystals with few anions or none in our tests, it missed measured formation enthalpies by 0.05 eV per atom and volumes by 1.5% on average. Its competing phases and elements may have used any of our builds. Put on one zero, their energies agreed within 0.13 meV per atom in nine of ten, but about one magnetic run in fifty ended in another state."}, "notes": ["A learned potential took the relaxation's first steps, and DFT finished it. No distortion of lower symmetry was looked for, except any that an order of spins or orbitals brings, so the crystal may be unstable against one.", "The hull is built from a list of measured and predicted phases of these elements, in the same method. Most of those were relaxed by a learned potential and then loosely by DFT, which in a few left the potential's cell as it was.", "In our tests the cohesive energies of 22 transition metals missed by 0.4 eV per atom on average, and a compound carries its elements' errors in proportion.", "The states at the Fermi level are averaged over about 0.1 eV.", "A label such as Ti1 counts that element's sites, in the structure's order.", "The formation energy is relative to ω-Ti (lower in r²SCAN than its usual form), fcc Rh and fcc Al.", "Our list of phases has no other structure of this formula, so none was compared."], "caution": "Some of these results are doubtful; see the notes after them.", "structure": {"cell": {"a": 2.947, "c": 16.608}, "sites": [["Ti", "2g", 0, 0, 0.1024], ["Ti", "2g", 0, 0, 0.3065], ["Rh", "1c", 0.5, 0.5, 0], ["Rh", "2h", 0.5, 0.5, 0.2051], ["Rh", "2h", 0.5, 0.5, 0.4067], ["Al", "1b", 0, 0, 0.5]], "relaxed_in": "r²SCAN", "before_relaxation": {"source": "a calculated one from the Alexandria database", "space_group": "P4/mmm", "cell": {"a": 2.941, "c": 17.029}, "sites": [["Ti", "2g", 0, 0, 0.1025], ["Ti", "2g", 0, 0, 0.3068], ["Rh", "1c", 0.5, 0.5, 0], ["Rh", "2h", 0.5, 0.5, 0.2056], ["Rh", "2h", 0.5, 0.5, 0.4063], ["Al", "1b", 0, 0, 0.5]]}}, "values": {"formation_energy_eV_per_atom": -0.877, "energy_above_hull_meV_per_atom": 43, "cohesive_energy_eV_per_atom": 5.83, "band_gap_eV": 0.0, "states_at_fermi_level_per_eV_per_atom": 1.01, "unenhanced_sommerfeld_coefficient_mJ_per_K2_per_mol_of_atoms": 2.37, "density_g_per_cm3": 8.44, "volume_Å3_per_atom": 14.43, "magnetic_order": "antiferromagnetic", "kind_of_order_is_decided_in_this_method": false, "net_moment_μB_per_formula_unit": 0.0, "dimensions_of_bonding": 3, "is_polar": false, "nearest_neighbours_Å": {"Rh–Al": 2.6, "Ti–Rh": 2.67}, "neighbours": {"Ti1": "8 Rh at 2.69 Å and 6 Ti (4 at 2.95, 1 at 3.39 and 1 at 3.40 Å)", "Ti2": "8 Rh (4 at 2.67 and 4 at 2.68 Å), 5 Ti (4 at 2.95 and 1 at 3.39 Å) and 1 Al at 3.21 Å", "Rh1": "8 Ti at 2.69 Å and 4 Rh at 2.95 Å [cuboctahedron]", "Rh2": "8 Ti (4 at 2.68 and 4 at 2.69 Å) and 4 Rh at 2.95 Å", "Rh3": "4 Al at 2.60 Å, 4 Ti at 2.67 Å and 5 Rh (4 at 2.95 and 1 at 3.10 Å)", "Al": "8 Rh at 2.60 Å and 4 Al at 2.95 Å"}, "lowest_mixture_of_other_formulas": [{"formula": "TiRh", "space_group": "Cmcm", "share_of_atoms": 0.6, "formation_energy_eV_per_atom": -0.814, "structure_is_by_analogy": true}, {"formula": "Rh2TiAl", "space_group": "I4/mmm", "share_of_atoms": 0.4, "formation_energy_eV_per_atom": -1.077, "structure_is_from": "OQMD"}], "energy_above_that_mixture_meV_per_atom": 43}, "notes_on_the_results": {"notes": ["The magnetic order is undecided, since the lowest states are too close to rank with confidence. DFT often gives a metal weak moments that the real one lacks, so this one's may not be real."]}, "run_times": {"relaxation_and_ground_state": ["The learned potential PET-MAD, first guess at the structure, which DFT may not use (10 atoms): 11 s on 4 vCPUs (Intel Xeon).", "r²SCAN single point, 14 runs (10 atoms): from 9 s (288 k-points, light settings) to 2.1 min (576 k-points, spin-polarised) on 4 vCPUs (AMD EPYC), summing to 8.0 min.", "r²SCAN single point (20 atoms, 144 k-points, spin-polarised, light settings): 11 s on 16 vCPUs (AMD EPYC).", "r²SCAN relaxation (10 atoms, 324 k-points, 6 steps): 6 s on 16 vCPUs (AMD EPYC).", "r²SCAN single point with band energies (10 atoms, 576 k-points, bands at 169 k-points, spin-polarised): 39 s on 16 vCPUs (AMD EPYC).", "Together these used 48 vCPU-minutes."]}}